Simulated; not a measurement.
{"formula": "C15H10CdO6", "space_group": "P2/c", "property": "point defect", "of": {"defect": "O vacancy", "site": ["O", "2e", 0, 0.5066, 0.25]}, "method": {"name": "HSE06 supercell at one k-point, with the atoms held where r²SCAN+rVV10 left them after a search in PBEsol, and corrected for its size", "program": "VASP 6.6.1, with our DFT code for the band gap and the permittivities, and pydefect 0.10.1 for the correction", "known_error": "Seven anion vacancies' levels were 0.5 eV from measured ones on average."}, "notes": ["Charges from +2 to −2 were calculated, in a supercell of 128 atoms whose images lie 9.2 Å apart. There, at one mean-value k-point, away from Γ, VASP relaxed 17 defect structures with PBEsol, and then, with r²SCAN+rVV10, the best at each charge that the defect held. A relaxation stops, often at its first step in the second functional, once it is predicted to gain under 4 meV more in the first or 8 meV in the second, and that gain is counted. One that runs out of steps may have up to 50 meV left. The size correction (after Kumagai and Oba) uses a static permittivity of 4.4 to 6.8 by axis. Of three sites it is on the one that is lowest at a charge of 0, by 0.48 and 0.58 eV in PBEsol. Its other charges were started only there, and on another site its levels may differ. Of the four sites that O has, only three were calculated.", "Only the nearest neighbours are listed, so longer bonds may be left out.", "The remaining notes are on the crystal's structure and ground state.", "The gap in r²SCAN+rVV10 is typically 20 to 30% too narrow, by our tests."], "caution": "Some of these results are doubtful; see the notes after them.", "values": {"host_band_gap_eV": 3.31, "stable_charges": null, "transition_levels": [{"charges": "+2/0", "above_valence_band_eV": null, "below_conduction_band_eV": null}]}, "structure": {"cell": {"a": 14.846, "b": 6.316, "c": 6.712, "beta": 102.76}, "sites": [["Cd", "2e", 0, 0.1551, 0.25], ["H", "4g", 0.0382, 0.3981, 0.8491], ["H", "4g", 0.1816, 0.4571, 0.1354], ["H", "4g", 0.3149, 0.1041, 0.4844], ["H", "4g", 0.3344, 0.3708, 0.7495], ["H", "4g", 0.4662, 0.0673, 0.0954], ["C", "2f", 0.5, 0.475, 0.25], ["C", "4g", 0.1487, 0.0574, 0.9842], ["C", "4g", 0.239, 0.1649, 0.0539], ["C", "4g", 0.2442, 0.3725, 0.1276], ["C", "4g", 0.3196, 0.0559, 0.0435], ["C", "4g", 0.3294, 0.4683, 0.1925], ["C", "4g", 0.4047, 0.1526, 0.1081], ["C", "4g", 0.4108, 0.3589, 0.1856], ["O", "2e", 0, 0.5066, 0.25], ["O", "2f", 0.5, 0.6692, 0.25], ["O", "4g", 0.0735, 0.1624, 0.9694], ["O", "4g", 0.147, 0.1349, 0.435]], "relaxed_in": "r²SCAN+rVV10", "starting_structure": "a measured one from the Crystallography Open Database"}, "ground_state": {"method": "r²SCAN+rVV10", "program": "our DFT code", "energy_above_hull_meV_per_atom": 177, "magnetic_order": "none"}, "notes_on_the_results": {"notes": ["VASP then ran HSE06 on two of the defect's structures and on the perfect cell, with the atoms held. Those are the states that were stable in r²SCAN or might become so, and the hybrid hasn't tested any other charge. The valence-band top is the perfect cell's highest level, moved by r²SCAN's step from its k-point to the true top, and the gap of 3.3 eV is HSE06's by our DFT code.", "As the Fermi level rises through the gap, the defect's charge seems to go from +2 to 0. (+2/0) isn't settled: at a charge of +1, its electron might trap itself in so polar a crystal, and no distortion that would trap it was calculated. Whatever that state's energy, the charges +2 and 0 cross 1.54 eV above the valence-band top and 1.77 eV below the conduction-band bottom. The charge of 0 may not be stable at all, since the state at a charge of +1 may lie lower. No negative state was found to be stable in the gap.", "Counting from the valence-band top, the study from r²SCAN+rVV10's energies, in the same gap, has (+2/0) unsettled at 1.31 eV.", "At a charge of 0, its 2 nearest H (at first 0.98 Å away) move about 0.6 Å inwards, and two H have formed a bond of 0.75 Å. At a charge of +2, one H atom nearby moves 1.3 Å away from the site, and then has 1 O at 0.99 Å, while one other H atom moves 1.3 Å away from the site, and 4 atoms have between them formed 2 H–O bonds of 0.99 Å.", "HSE06 often makes so wide a gap too narrow, by a few tenths of an eV or, in the widest, by over 2 eV, so levels may lie further from one edge or both than is given, and one just inside the true gap may be missed.", "The remaining notes are on the crystal's structure and ground state.", "Its volume ends 7% smaller and its cell's c ends 6% shorter than in the measured structure from which it began. The calculation leaves out thermal and zero-point expansion."]}, "run_times": {"this_property": ["Our DFT code, r²SCAN single point, 2 runs (64 atoms): 11 s (18 k-points) and 22 s (72 k-points) on 16 vCPUs (AMD EPYC).", "Our DFT code, r²SCAN single point with band energies, 3 runs (64 atoms): from 14 s (18 k-points, bands at 22 k-points) to 28 s (18 k-points, bands at 56 k-points) on 16 vCPUs, summing to 63 s.", "Our DFT code, HSE06 single point with band energies (64 atoms, 18 k-points, bands at 2 k-points): 3.5 min on 32 vCPUs (Intel Xeon).", "Our DFT code, r²SCAN DFPT Γ-point phonons, permittivity and Born charges with their ground state (64 atoms, 32 k-points, further k-points of its own for the field's response): 5.3 min on 16 vCPUs (Intel Xeon).", "pydefect, finite-size charge corrections, 14 runs: 2 to 4 s each on 4 vCPUs (AMD EPYC), summing to 40 s.", "Its runs, timed or not, include those on the perfect crystal, and the semilocal search for the defect's structures."]}}